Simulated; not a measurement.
{"formula": "Cu3Al", "space_group": "Pmmn", "property": "dilute substitutional solute", "of": {"solute": "Ga"}, "method": {"name": "r²SCAN supercell, relaxed in a fixed cell and corrected for its strain", "program": "dft", "known_error": "In pure non-magnetic metals, plain r²SCAN missed 22 measured heats of solution by 0.13 eV on average and up to 0.5, 32 changes of volume by 0.6 Å³ and up to 3.8, with transition metals' the worst, and 18 bindings with a vacancy by 0.07 eV and up to 0.2, and all three heats at saturation were 0.3 to 0.7 eV too high; no compound was checked."}, "notes": ["One atom of Ga took the place of one of Al or Cu in a supercell of 64 atoms that repeats every 9.8 Å, and the atoms were relaxed in the fixed cell. Each of three unlike sites was calculated.", "An element's sites are numbered in the order in which the structure lists them."], "structure": {"origin_choice": 2, "cell": {"a": 4.189, "b": 5.119, "c": 4.492}, "sites": [["Cu", "2a", 0.25, 0.25, 0.1661], ["Cu", "4e", 0.25, 0.0009, 0.6627], ["Al", "2b", 0.25, 0.75, 0.1632]], "relaxed_in": "r²SCAN", "starting_structure": "a calculated one from the Materials Project"}, "values": {"replaces": "Al", "heat_of_solution_from_its_element_eV": -0.28, "chemical_potential_of_the_replaced_atom_for_that_heat_from_its_element_eV": -0.69, "heat_of_solution_at_saturation_eV": 0.01, "change_of_volume_Å3_per_solute_atom": 0.4}, "ground_state": {"method": "r²SCAN", "program": "dft", "energy_above_hull_meV_per_atom": 0, "magnetic_order": "none"}, "notes_on_the_results": {"notes": ["Its heat of solution on Al is −0.28 eV, counted from α-Ga (space group Cmce), so dissolving it gives off heat. That is for the growth of the host that favours the solute most, with a chemical potential, counted from the element at 0 K, of −0.69 eV for Al, in equilibrium with solid Cu₁₀Al₃ (structure by analogy). The heat would be 0.06 eV on Cu2 and 0.11 eV on Cu1, in the growth that favours each. So those differences needn't be site preferences. The Ga prefers the site of Al to that of Cu2 by 0.37 eV where the host is grown poorest in Al, and the site of Al to that of Cu2 by 0.24 eV where it is poorest in Cu. At saturation the heat on Al is 0.01 eV, with chemical potentials, counted from the elements at 0 K, of −0.30 eV for Ga and −0.69 eV for Al, in equilibrium with solid Cu₁₀Al₃ (structure by analogy) and solid Cu₉Ga₄ from the Materials Project. That heat depends on how stable solid Cu₁₀Al₃ really is, for which only a predicted structure was used. With little or no cost even then, it may dissolve far beyond the dilute limit, or form a compound that isn't listed.", "With the Ga on Al, relaxing moves the nearest atoms: 12 Cu by under 0.01 Å. The Ga stays on the site, and as nearest neighbours has 12 Cu at 2.56 to 2.60 Å. By the cell's stress and the host's bulk modulus, each atom of Ga would swell the crystal by 0.4 Å³, or 3% of a mean atom's volume. This state has no moments, and no run started with one on the solute.", "On Cu2 the Ga would change the volume by +3.8 Å³, and has 8 Cu at 2.53 to 2.60 Å and 4 Al at 2.65 to 2.71 Å. On Cu1 it would change the volume by +3.9 Å³, and has 8 Cu at 2.54 to 2.63 Å and 4 Al at 2.64 to 2.67 Å.", "No site between the atoms was calculated. Each cell was relaxed again after the Ga had been pushed 0.3 Å off its place, so that no symmetry could hold it. That gained no more than 0.02 eV. A lower form may still have been missed. Zero-point motion and the entropy of vibrations are left out."]}, "run_times": {"this_property": ["Choice of a supercell: 3 s on 16 vCPUs (AMD EPYC).", "r²SCAN single point (8 atoms, 1,728 k-points): 33 s on 4 vCPUs (Intel Xeon 6975P-C).", "r²SCAN single point, 8 runs: from 13 s (8 atoms, 1,728 k-points) to 5.1 min (64 atoms, 6×6×6 k-mesh) on 16 vCPUs (AMD EPYC), summing to 20 min.", "r²SCAN relaxation in a fixed cell, 9 runs (64 atoms, 3×3×3 k-mesh): from 58 s (4 steps) to 2.0 min (5 steps) on 16 vCPUs, summing to 13 min.", "Together these used 8.8 vCPU-hours.", "Its runs, timed or not, include those on the perfect crystal, but not any shared ones behind its elements' energies and its competing phases."]}}